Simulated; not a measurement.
{"formula": "KTiI3", "space_group": "P1", "property": "band gap", "method": {"name": "HSE06, without phonons or spin–orbit coupling, but for the values that name the coupling", "program": "dft", "known_error": "In our tests on 44 magnetic insulators of 3d metals, HSE06 missed the measured gap, mostly an edge of absorption, by 0.7 eV on average, and was usually too wide."}, "notes": ["HSE06 can hold up moments and open a false gap in a compound that is really a metal, as many with one d electron or a mixed valence are.", "That is with the moments along c, and is only an estimate, since a magnet's band edges may be other states in the two methods.", "Coordinates of k are in the reciprocal axes of the conventional cell.", "The remaining notes are on the crystal's structure and ground state.", "r²SCAN+U+rVV10 can choose the wrong magnetic order, or give one to a crystal that really has none.", "With a U, an order of the d orbitals can distort a crystal far more than it really does."], "values": {"band_gap_eV": 2.25, "gap_type": "direct", "valence_top_at": "zone-boundary point k = (0.5, 0, 0)", "conduction_bottom_at": "zone-boundary point k = (0.5, 0, 0)", "least_direct_gap_eV": 2.25, "band_gap_with_spin_orbit_eV": 2.24, "sizes_of_the_largest_moments_within_atomic_spheres_μB": {"Ti": 1.71}}, "structure": {"cell": {"a": 7.064, "b": 13.672, "c": 13.722, "alpha": 60.25, "beta": 89.96, "gamma": 89.97}, "sites": [["K", "1a", 0, 0, 0], ["K", "1a", 0.0004, 0.3037, 0.3242], ["K", "1a", 0.0003, 0.6772, 0.6267], ["K", "1a", 0.4989, 0.9858, 0.6346], ["K", "1a", 0.5, 0.684, 0.3081], ["K", "1a", 0.501, 0.3086, 0.0072], ["Ti", "1a", 0.0822, 0.3268, 0.6508], ["Ti", "1a", 0.0937, 0.6591, 0.9834], ["Ti", "1a", 0.3128, 0.9935, 0.3166], ["Ti", "1a", 0.5852, 0.6593, 0.9826], ["Ti", "1a", 0.5922, 0.3272, 0.65], ["Ti", "1a", 0.8126, 0.9933, 0.3172], ["I", "1a", 0.0637, 0.1633, 0.1446], ["I", "1a", 0.0636, 0.8186, 0.3225], ["I", "1a", 0.0636, 0.9979, 0.4863], ["I", "1a", 0.3361, 0.5189, 0.5811], ["I", "1a", 0.3367, 0.2007, 0.8408], ["I", "1a", 0.3367, 0.2596, 0.5257], ["I", "1a", 0.3373, 0.5926, 0.8526], ["I", "1a", 0.3393, 0.8562, 0.9171], ["I", "1a", 0.3401, 0.5278, 0.1788], ["I", "1a", 0.5635, 0.8234, 0.489], ["I", "1a", 0.5636, 0.1682, 0.3112], ["I", "1a", 0.5641, 0.9889, 0.1473], ["I", "1a", 0.8362, 0.1294, 0.7183], ["I", "1a", 0.8359, 0.394, 0.7809], ["I", "1a", 0.8374, 0.4592, 0.4545], ["I", "1a", 0.8374, 0.4675, 0.0509], ["I", "1a", 0.8376, 0.7855, 0.7925], ["I", "1a", 0.8393, 0.7261, 0.1085]], "relaxed_in": "r²SCAN+U+rVV10 (U = 1.4 eV on Ti)", "starting_structure": "a calculated one from the Materials Project"}, "ground_state": {"method": "r²SCAN+U+rVV10", "program": "dft", "energy_above_hull_meV_per_atom": 26, "band_gap_eV": 1.75, "band_gap_with_spin_orbit_eV": 1.74, "magnetic_order": "ferrimagnetic"}, "notes_on_the_results": {"notes": ["Both edges belong to the majority spin.", "The conduction bands are as low at the zone-boundary point k = (0.5, 0.5, 0.5), to within 0.01 eV.", "The gap with spin–orbit coupling is HSE06's, less the 0.01 eV that the coupling takes from the gap in r²SCAN+U+rVV10 on this structure.", "The remaining notes are on the crystal's structure and ground state.", "The crystal's structure is within 0.1 Å of space group P2_1.", "The crystal's relaxation began in space group P6_3 with 30 atoms in the primitive cell, and didn't keep that symmetry."]}, "run_times": {"this_property": ["HSE06 single point with band energies (30 atoms, 8 k-points, bands at 2 k-points, spin-polarised): 4.0 min on 32 vCPUs (AMD EPYC)."]}}